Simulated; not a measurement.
{"formula": "La3IrPt2", "space_group": "C2/m", "property": "plasma frequency and Fermi velocity", "method": {"name": "r²SCAN", "program": "The DFT code and BoltzTraP2 26.3.1", "known_error": "In our tests on 28 metals, its plasma frequencies missed the measured ones by 13% in the median and were mostly too high, most of all in the magnets Fe and FeSn, at 1.7 and 2.6 times the measured."}, "notes": ["BoltzTraP2 interpolated the bands from 3935 irreducible k-points. The sums over the Fermi surface are at 300 K, without spin–orbit coupling. The plasma frequency is Drude's, unscreened. All electrons are taken to have one mean free path λ, which isn't calculated. Correlations that make electrons heavier are left out."], "values": {"plasma_frequency_eV": 4.23, "rms_fermi_velocity_1e5_m_per_s": 5.74, "resistivity_times_mean_free_path_1e-16_ohm_m2": 16.9, "lowest_plasma_frequency_eV": 3.4, "highest_plasma_frequency_eV": 5.47, "resistivity_times_mean_free_path_along_best_axis_1e-16_ohm_m2": 10.8, "resistivity_times_mean_free_path_along_worst_axis_1e-16_ohm_m2": 24.1}, "structure": {"cell": {"a": 13.927, "b": 4.59, "c": 9.815, "beta": 90.95}, "sites": [["La", "4i", 0.0286, 0, 0.3088], ["La", "4i", 0.3112, 0, 0.3621], ["La", "4i", 0.3663, 0, 0.971], ["Ir", "2a", 0, 0, 0], ["Ir", "2d", 0, 0.5, 0.5], ["Pt", "4i", 0.1659, 0, 0.8339], ["Pt", "4i", 0.3312, 0, 0.666]], "relaxed_in": "r²SCAN", "starting_structure": "a calculated one from the Alexandria database"}, "ground_state": {"method": "r²SCAN", "program": "dft", "energy_above_hull_meV_per_atom": 11, "magnetic_order": "none"}, "notes_on_the_results": {"notes": ["The plasma frequency is 5.47 eV along [10−1], 3.48 along b and 3.40 at 18° from [101], with a root mean square of 4.23. On their own k-mesh, these sums have 0.54 states per eV and atom at the Fermi level.", "The resistivity times λ is 10.8 × 10⁻¹⁶ Ω m² along [10−1], 22.8 along b and 24.1 at 19° from [101], with a harmonic mean of 16.9."]}, "run_times": {"this_property": ["r²SCAN single point with band energies, 13 runs (12 atoms, 144 k-points): from 17 s (bands at 72 k-points) to 64 s (bands at 983 k-points) on 16 vCPUs (AMD EPYC), summing to 9.6 min.", "BoltzTraP2, band interpolation and Boltzmann transport, 4 runs (12 atoms, 7 bands): from 3 s (72 irreducible k-points) to 11 s (1,366 irreducible k-points) on 4 vCPUs (AMD EPYC), summing to 21 s.", "BoltzTraP2, band interpolation and Boltzmann transport (12 atoms, 7 bands, 3,935 irreducible k-points): 46 s on 32 vCPUs (AMD EPYC).", "Together these used 3.0 vCPU-hours."]}}